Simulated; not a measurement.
{"formula": "TmPt2B", "space_group": "P6_222", "property": "optical response and colour of a metal", "method": {"name": "r²SCAN", "program": "our DFT code", "known_error": "In our tests on 21 metals, its reflectance near 633 nm missed the measured one by 4 percentage points in the median, but by 19 to 28 in copper, TiN and AuAl₂, and in an earlier test by 38 in VN."}, "notes": ["The spectrum is that of independent particles, without local fields or spin–orbit coupling. The free electrons' damping isn't calculated, but taken as 0.1 eV. The transitions between bands are smeared by 0.1 eV, and their lifetimes, which would smooth peaks and dips, are left out.", "A reflectance is a flat surface's at normal incidence, and the colour is that of its mirror reflection in daylight. They and ε are means over polarisations. The film is free-standing and has that mean ε, and the sunlight is AM1.5G. The sphere is far smaller than the wavelength, and a value for a range is a mean over photon energy.", "The 4f electrons of Tm are held in the core, so every transition from or to them is missing.", "The lowest plasmon is taken as the first energy at which ε₁ rises through zero with an ε₂ under 2, or under 5 if that zero is sharp. The strongest peak of energy loss can lie far higher. Over 8 eV ε₁ often grazes zero, so the plasmon can be many eV wide, and another zero could have counted. Its energy hasn't been tested against measurement.", "The remaining notes are on the crystal's structure and ground state.", "Tm is calculated as trivalent, with its 4f electrons held in the core, so their moment and levels are left out. Its PAW file is pslibrary's, regenerated with an added f projector that was set by agreement with VASP.", "The ground state's values with spin–orbit coupling are our DFT code's without it, plus the changes that VASP finds in r²SCAN, since our DFT code can't add it with our PAW files that hold 4f electrons in the core."], "values": {"unscreened_plasma_energy_of_free_electrons_eV": 1.66, "least_unscreened_plasma_energy_over_polarisations_eV": 1.33, "polarisation_of_plasmon_and_onset": "along c", "lowest_plasmon_eV": 12.41, "interband_onset_eV": null, "reflectance_percent": {"450 nm": 43, "550 nm": 50, "633 nm": 47, "650 nm": 47}, "permittivity_at_633_nm": {"ε1": 5.9, "ε2": 17}, "interband_ε2": {"0.5 eV": 34, "0.75 eV": 35, "1 eV": 42, "1.25 eV": 31, "1.5 eV": 28, "2 eV": 18, "3 eV": 14, "5 eV": 10}, "colour_CIELAB": {"L*": 76, "a*": -4, "b*": 6, "C*": 7}, "sunlight_absorbed_by_an_opaque_piece_percent": 47, "daylight_through_a_10_nm_film_percent": 24, "width_of_hyperbolic_range_eV": 0.0, "absorption_of_a_small_sphere_in_water_um2_per_um3": {"400 to 700 nm": 14, "700 to 1350 nm": 4.6}, "mean_interband_ε2_from_800_to_2500_nm": 34}, "structure": {"cell": {"a": 5.264, "c": 7.933}, "sites": [["Tm", "3c", 0.5, 0, 0], ["Pt", "6i", 0.1522, 0.3044, 0], ["B", "3d", 0.5, 0, 0.5]], "relaxed_in": "r²SCAN", "starting_structure": "a calculated one from the Materials Project"}, "ground_state": {"method": "r²SCAN", "program": "our DFT code", "energy_above_hull_meV_per_atom": 0, "magnetic_order_without_4f_moments": "none"}, "notes_on_the_results": {"notes": ["The free electrons' plasma energy is 1.66 eV (1.3 across c and 2.2 along c). The plasmon is given for light polarised along c, where the crystal conducts best. That polarisation's ε₁ first rises through zero at 0.32 eV, but with an ε₂ of 45 that is too damped to count as a plasmon. The lowest zero that is sharp, or has little loss, is the plasmon at 12.41 eV.", "Up to 8 eV, the mean ε₂ of the transitions between bands has a local peak of 42 at 1.0 eV. For light polarised along c, the ε₂ of the transitions between bands is already over 1 at 0.3 eV, the lowest energy that is looked at, so no onset is given. A clear window, in which it stays under 1 just above the plasmon, is looked for only where the plasmon lies under 5 eV.", "At 633 nm, depending on the polarisation, it reflects 48% across c and 44% along c, a contrast of 4 points.", "The absorption of a small sphere of it in water has no strong, clear peak between 0.5 and 5 eV, but rises to 49 μm² per μm³ by 5 eV. The sphere's plasmon needs ε₁ near −3.5 and a small ε₂.", "From 6.23 eV to 7.24 eV, ε₁ is negative for one polarisation and positive for another, and that is the widest of several such stretches. But to count as hyperbolic it has to be larger in size than ε₂ in both, and no such range is 0.05 eV wide. Within that stretch it comes nearest at 6.60 eV, where ε is 1.2 + 6.1i across c and −2.0 + 6.1i along c."]}, "run_times": {"this_property": ["Our DFT code, r²SCAN single point with independent-particle optics (12 atoms, 384 k-points, 103 empty bands): 56 min on 4 vCPUs (AMD EPYC)."]}}